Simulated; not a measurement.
{"capacitor": "A film of tetragonal (P4mm) PbZr₀.₅Ti₀.₅O₃ (001), 17 cation planes thick, ending in (Zr,Ti)O₂, at the polar bulk's lattice, between Ir(001) electrodes", "model": "It's a periodic stack at 0 K, which starts as one domain with abrupt, coherent interfaces, though the search may move their outermost anions. One slab of the electrode joins the film's top to the next image's bottom, which shorts the capacitor. The cell's area is 31.8 Å², each plane has 2 of the film's cations, and the electrodes are strained onto it. The alloy is one ordered arrangement, with the same composition in every layer, so its gap can differ from a random alloy's. All but three planes at each face of the film move sideways as one, so in its middle the octahedra can't tilt, nor the film polarise in its plane. Each electrode is centred on the fourfold axis of a simple perovskite's cell, and the stack is held to whatever symmetry it has.", "method": "Plane-wave PAW DFT in VASP 6.6.1 at 520 eV, with 3 irreducible k-points, Gaussian smearing of 0.15 eV and no spin. For each face the learned potential PET-MAD proposed structures, from the registries that keep a simple perovskite's fourfold axis, at one orientation of the electrode. The whole stack's atoms and its third cell vector were then relaxed in r²SCAN+rVV10, with PET-MAD proposing the steps. Every other method is a single point on that structure. A barrier is the distance from the Fermi level to the film's band edge, extrapolated to its outermost cations along the straight line of the electrostatic potential at its middle's atoms, whose slope is the field. In a polar (001) fluorite that line is fitted with a tail from each face, which falls to 31% a plane, so its field is the one that the middle would have without the faces' distortions. r²SCAN+rVV10's edges are those of a crystal that repeats the film's middle, on a Γ-centred mesh and without spin–orbit coupling. Each other method's edges are those, moved by its difference from r²SCAN+rVV10 in the bulk. r²SCAN+rVV10, PBEsol, LDA and RPBE, whose gaps are too small, are each self-consistent in the whole stack, as is TASK, whose gap is wider. The values with HSE06's edges keep r²SCAN+rVV10's potential and Fermi level in the stack. HSE06's shift of the bulk's edges is calculated with the PAW file Pb_d, and everything else with Pb_d_GW. The polarisation is the Berry phase of the crystal that repeats the middle, and the displacement field adds the electrons' response to the film's field, by PBEsol's optical permittivity. A layer's offset is null where it lacks a fifth or more of the bulk's anions. A contact is a pair within 1.2 times the sum of its covalent radii, and isn't a bond where anions lie between two metals.", "known_errors": "These ideal interfaces miss our marks against measured ones, which are rough, oxidised and full of defects. Our 52 barriers with HSE06's edges are a mean of 0.6 eV (28%) off, counting three that we couldn't calculate as wholly wrong, and their changes between electrodes 0.47 eV (94%), with 71% of signs right. In GaN the Fermi level always came out too near the valence band, by up to 1.2 eV. In our own tests, HSE06 in the whole stack differed from its edges alone by a mean of 0.15 eV, and by up to 0.7 (25%). An electrode twice as thick moved two stacks' barriers by up to 0.07 eV (3%), and Quantum ESPRESSO matched VASP's PBEsol barriers to a mean of 0.01 eV (under 1%). The barriers' changes on switching also miss our mark. Eight are a mean of 0.7 eV (130%) from measured ones, which is worse than guessing no change. SrRuO₃'s screening length on BaTiO₃ is 2.1 and 3.4 times two measured ones. An electrode twice as thick moved two stacks' changes by 0.05 eV (14 and 10%). Faces of nearly the same energy can have very different barriers, and the search can miss a lower one. Between HfO₂, Hf₀.₅Zr₀.₅O₂ and ZrO₂ on one electrode, beyond the usual shift between those films, 30% of the barriers differed by over 0.25 eV (14% of their mean), and the worst by 2.5 eV, which can reverse the change on switching. So such a difference may come from the face that was found, and not from the film or electrode.", "numerical_checks": "The relaxation took 9 DFT points, and left a largest force of 0.030 eV/Å. A single point with spin ended with no moment over 0.05 µB. A finer k-mesh moves PBEsol's barriers by up to 0.055 eV (2.3% of its gap), and the voltage across the film from -1.077 to -1.052 V (by 2%).", "doubts": ["Some of these results are doubtful; see the notes after them."], "the_film's_bulk": {"lattice": "stress-free", "atoms_in_its_cell": 10, "that_cell's_r²SCAN+rVV10_edges_A": [5.64, 5.64, 4.257], "angles_deg": [90.0, 90.0, 90.0], "gaps_eV": {"r²SCAN+rVV10": 2.8, "PBEsol": 2.39, "LDA": 2.34, "RPBE": 2.49, "TASK": 3.41, "HSE06": 3.51}, "the_polar_phase's_r²SCAN+rVV10_polarisation_across_the_film_uC_per_cm2": 84.5, "its_PBEsol_optical_permittivity": 6.25}, "the_electrodes": {"crystal": "fcc Ir", "face": "Ir(001)", "r²SCAN+rVV10_bulk_a_b_c_A": [3.847, 3.847, 3.847], "principal_strains_to_fit_the_film_percent": [3.7, 3.7], "atomic_planes": 5, "atoms_in_its_first_plane": {"Ir": 4}}, "on_switching": {"about": "The downward state is the upward one inverted. Each electrode keeps one registry in both polarities, but its bonding can change. The effective screening length is ε₀ times the barrier's change over the displacement field's, and is negative where that bonding outweighs the imperfect screening.", "either_electrode": {"electron_barrier_with_the_polarisation_pointing_away_less_towards_it_eV": {"the_methods_agree_in_sign": "yes"}}}, "polarised_upwards": {"outcome": "It stays polar, with 90% of the bulk's polarisation across its middle.", "between_the_outermost_cation_planes_A": 33.71, "barriers_at_the_bottom_and_top_eV": {"r²SCAN+rVV10": {"for_electrons": [1.17, -0.09], "for_holes": [1.65, 2.91]}, "PBEsol": {"for_electrons": [0.93, -0.15], "for_holes": [1.49, 2.56]}, "LDA": {"for_electrons": [0.88, -0.17], "for_holes": [1.47, 2.53]}, "RPBE": {"for_electrons": [0.98, -0.15], "for_holes": [1.53, 2.65]}, "TASK": {"for_electrons": [1.44, -0.02], "for_holes": [1.98, 3.44]}, "PBEsol_on_a_finer_k-mesh": {"for_electrons": [0.96, -0.1], "for_holes": [1.46, 2.51]}}, "r²SCAN+rVV10_in_the_middle": {"upward_polarisation_of_its_structure_at_no_field_uC_per_cm2": 75.8, "upward_displacement_field_uC_per_cm2": 73.8, "strain_across_the_film_percent": -0.7}, "r²SCAN+rVV10_cation_planes_from_the_bottom": {"height_A": [0.0, 2.29, 4.2, 6.51, 8.42, 10.73, 12.65, 14.96, 16.87, 19.18, 21.1, 23.41, 25.33, 27.63, 29.55, 31.83, 33.71], "cations'_offset_above_their_layer's_anions_A": [0.25, 0.4, 0.31, 0.42, 0.32, 0.42, 0.32, 0.42, 0.32, 0.42, 0.32, 0.42, 0.32, 0.42, 0.32, 0.38, 0.33], "that_offset_in_the_bulk_A": [0.36, 0.48, 0.36, 0.48, 0.36, 0.48, 0.36, 0.48, 0.36, 0.48, 0.36, 0.48, 0.36, 0.48, 0.36, 0.48, 0.36], "states_at_the_Fermi_level_per_eV_and_cation": [0.049, 0.0031, 0.00066, 0.00013, 2e-05, 7.9e-06, 1.1e-06, 2.2e-06, 9.8e-07, 1.3e-05, 2.5e-05, 0.00013, 0.00045, 0.0019, 0.031, 0.034, 0.11], "cations'_mean_Bader_charge_e": [2.36, 1.41, 2.46, 1.4, 2.46, 1.4, 2.46, 1.4, 2.46, 1.4, 2.46, 1.4, 2.46, 1.4, 2.46, 1.39, 2.17]}, "r²SCAN+rVV10_interfaces": {"bottom": {"outermost_cations_to_the_electrode's_first_plane_A": 2.29, "that_plane's_buckling_A": 0.0, "outermost_non-metals'_heights_beyond_those_cations_A": {"O": [0.25, 0.25, 0.25, 0.25]}, "contacts_from_the_film_to_the_electrode": [{"pair": "O–Ir", "per_nm2": 12.6, "shortest_and_mean_A": [2.04, 2.04]}, {"pair": "Zr–Ir", "per_nm2": 12.6, "shortest_and_mean_A": [2.98, 2.98]}, {"pair": "Ti–Ir", "per_nm2": 12.6, "shortest_and_mean_A": [3.1, 3.1]}], "Bader_charge_of_the_electrode's_nearer_half_e_per_nm2": 1.49, "outermost_non-metals'_mean_Bader_charges_e": {"O": -1.14}, "search": "Of 8 structures relaxed on PET-MAD, no other was distinct and low enough to try in DFT."}, "top": {"outermost_cations_to_the_electrode's_first_plane_A": 1.9, "that_plane's_buckling_A": 0.0, "outermost_non-metals'_heights_beyond_those_cations_A": {"O": [-0.33, -0.33, -0.33, -0.33]}, "contacts_from_the_film_to_the_electrode": [{"pair": "O–Ir", "per_nm2": 12.6, "shortest_and_mean_A": [2.23, 2.23]}, {"pair": "Ti–Ir", "per_nm2": 12.6, "shortest_and_mean_A": [2.72, 2.72]}, {"pair": "Zr–Ir", "per_nm2": 15.7, "shortest_and_mean_A": [2.79, 2.99]}], "Bader_charge_of_the_electrode's_nearer_half_e_per_nm2": -1.38, "outermost_non-metals'_mean_Bader_charges_e": {"O": -1.21}, "search": "Of 8 structures relaxed on PET-MAD, no other was distinct and low enough to try in DFT."}}, "r²SCAN+rVV10_structure": {"formula": "Ti9O52Zr9Pb16Ir20", "cell_A": [[5.64, 0.0, 0.0], [0.0, 5.64, 0.0], [-2.82, -2.82, 45.339]], "only_these_atoms_are_printed": "those from 0.7 Å inside the outermost cations' planes to 3.7 Å outside"}}, "notes_on_the_results": {"doubts": ["In this stack, in r²SCAN+rVV10 a band edge at a face is past the Fermi level, so carriers have spilled into the film. "]}, "run_times": ["r²SCAN+rVV10 relaxation of the film's bulk crystal in VASP (10 atoms): 1,257 s on 32 vCPUs (AMD EPYC).", "r²SCAN+rVV10, PBEsol, LDA, RPBE, TASK band edges of the film's bulk crystal in VASP (10 atoms): 85 s on 32 vCPUs (Intel Xeon).", "r²SCAN+rVV10, HSE06 band edges of the film's bulk crystal in VASP (10 atoms): 693 s on 32 vCPUs (Intel Xeon).", "r²SCAN+rVV10 Berry phases and PBEsol optical permittivity of the film's bulk crystal in VASP (10 atoms): 936 s on 32 vCPUs (AMD EPYC).", "r²SCAN+rVV10 relaxation of an electrode's bulk crystal in VASP (4 atoms): 359 s on 16 vCPUs (AMD EPYC).", "search for an interface's structure with the learned potential PET-MAD, 2 runs (56 atoms): 31 to 33 s each on 8 vCPUs (AMD EPYC).", "first relaxation of a capacitor with the learned potential PET-MAD (106 atoms): 14 s on 8 vCPUs (AMD EPYC).", "r²SCAN+rVV10 relaxation of a capacitor in VASP, with steps from PET-MAD (106 atoms): 6,272 s on 32 vCPUs (AMD EPYC).", "r²SCAN+rVV10 single point of a capacitor in VASP, with Bader charges by critic2 (106 atoms): 2,826 s on 32 vCPUs (AMD EPYC).", "PBEsol, LDA, RPBE single points of a capacitor in VASP (106 atoms): 916 s on 32 vCPUs (Intel Xeon).", "PBEsol single point of a capacitor in VASP (106 atoms): 837 s on 32 vCPUs (AMD EPYC).", "r²SCAN+rVV10 single point of a capacitor with spin in VASP (106 atoms): 3,227 s on 32 vCPUs (AMD EPYC).", "TASK single point of a capacitor in VASP (106 atoms): 996 s on 32 vCPUs (Intel Xeon).", "r²SCAN+rVV10 band edges and Berry phase of a crystal that repeats the film's middle in VASP (10 atoms): 122 s on 32 vCPUs (Intel Xeon)."]}